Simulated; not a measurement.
{"step": "AlCl3* → AlCl2* + Cl*", "covered_by": "Br*, 9 in the cell, or 7.7 a nm²", "face": "Al₃Sc(111)", "about": "Part of a network of reactions for the thermal atomic layer deposition of Al3Sc on itself. The slab was cut from the crystal at rev-vdW-DF2's lattice (a = 4.094 Å), and is 7.3 Å thick, with its lowest 50% of atoms held and Al and Sc outermost. In rev-vdW-DF2 it had the lowest surface energy of 9 endings of 5 low-index faces that aren't polar, each in its smallest cell, at chemical potentials midway between those of the film's equilibria with its two neighbouring solids. In rev-vdW-DF2's tests of this slab with Cl, CO and an adatom, a finer k-mesh than the energies' moved an energy of adsorption by up to 0.03 eV (2.3%), a wider cell (where the site was the same) by 0.04 eV (2.8%), and more held layers by 0.11 eV (7.6%), where the percentages are of those energies' mean size.", "method": "Plane-wave PAW DFT in our DFT code. rev-vdW-DF2 made the structures and vibrations, from starts that learned potentials proposed, and r²SCAN+rVV10, optB88-vdW and RPBE are single points on those structures. optB88-vdW is close kin to rev-vdW-DF2, so their agreement shows little. RPBE has no dispersion, so it binds large fragments too weakly, to the slab and to each other. A star marks what is adsorbed. Energies are electronic, with no zero-point energy unless they say so. PET-MAD ran with D3 dispersion. The slab is Al48Sc16, with its lowest 32 atoms held, in a cell of 1.16 nm² by 27.5 Å, with a dipole correction. Its k-mesh is 2×2 shifted for structures and 3×3 shifted for energies, which are extrapolated from a Gaussian smearing of 0.2 eV. Each energy had a search for lower electronic states. rev-vdW-DF2's also tested for a magnet, and the other methods have spin only where it found one. In a bond or a structure the slab's atoms are marked (s) and the layer's (l), and z is from the slab's highest atom under the layer alone. Atoms count as bonded within 1.22 times the sum of their covalent radii plus 0.1 Å, and hollows of different stacking aren't told apart. Wavenumbers are with the slab held still, so by the reduced mass the stretch of a bond to one of its atoms is too low, by up to about half where that atom is much the lighter. The layer is held still too, so the stretch of a heavy atom's bond to one of its light atoms can be several times too low. The layer's copies are spectators, and whatever the equation names is added to them. Every structure has that same count, which stay whole on the slab but are arranged anew, and its energy is taken against the layer alone, as its own search arranged it, which needn't be the lowest way. What is added can squeeze the spectators into the rest of a small cell, which can cost more than on a wide face at this coverage. Only a metal atom that is added, bare or in a complex, may bond to spectators, and not if one of its ligands is their like. Any other bond to one counts as another species, and so as another step. Whether such a layer would form, or last at a process's temperature, isn't tested here. Each reactant and product is at its lowest found, in a cell of its own with the whole layer. But AlCl3* was sought by landing the free molecule, so a lower form may lie behind a barrier. A path may pass through such a form, and the values still count from the given one.", "the_layer_alone_in_rev-vdW-DF2": {"copies_by_their_bonds": {"Br to 1 Al and 1 Sc": 6, "Br to 2 Al and 1 Sc": 3}}, "search": "The learned potential PET-MAD began 18 scans and 40 guesses with the bonds half made, tried tops in 64 further arrangements of the spectators, and refined the lowest. DFT tried 2 of its lowest paths, and a lower one may exist. Moves between sites, of the spectators too, are taken to be faster than the step.", "known_errors": ["Against 15 barriers of small molecules on Ru, Rh, Ir and NiAl, derived from measurements (three are those of functionals that match molecular beams, one of them RPBE), the mean absolute error was 0.41 eV (46% of the mean size) in rev-vdW-DF2, 0.50 (55%) in r²SCAN+rVV10, 0.35 (39%) in optB88-vdW and 0.16 (18%) in RPBE. On average rev-vdW-DF2 put the 7 from the gas 0.56 eV (77%) too low, the 5 splittings on the surface 0.29 eV (31%) too low and the 3 recombinations 0.28 eV (22%) too high. In rev-vdW-DF2, 29 differences between them of over 0.2 eV (0.87 on average) were 58% off, and 86% had the right sign. So rev-vdW-DF2 missed our pass mark (0.2 eV and 25%, with differences under 50% off and 85% right in sign). RPBE met it. Trends between faces are barely tested. No measured case had a halogen, a precursor or a large ligand, or was on Mo or a silicide.", "In all 26 whole reactions that were checked against tabulated enthalpies (of metal halides, carbonyls and RuO₄), all four methods put the way from the gaseous precursor to the film too far uphill, by a mean 1.6 to 1.9 eV a molecule (47% to 57% of the mean size). Their spread doesn't show this error, and how it's shared among the steps is unknown.", "That check is of clean faces. Among spectators only two values were checked, water's binding among O on Ru and CO's barrier to burning among O on Rh (with 0.44 of a layer, against the measured 0.5), and the mean absolute error was 0.18 eV (20% of the mean size) in rev-vdW-DF2, 0.33 (37%) in r²SCAN+rVV10, 0.18 (21%) in optB88-vdW and 0.27 (30%) in RPBE. These are too few for a pass.", "A lower arrangement may exist. A fragment that is no step's reactant has seldom had such a start.", "Of 161 random states and tops on covered faces, a search twice as long from another seed found one lower by over 0.1 eV for 29 (18%), by 1.12 eV at most, and only a higher one for 25. It found one for 1 of the 2 that had none.", "In 14 random cases with no spin in the narrower cells, VASP's r²SCAN+rVV10 gave the saddles' heights over their two ends within 0.008 eV of this program's on average (1.0% of their mean size), and 0.04 eV at worst."], "outcome": "The top is a saddle that was converged on DFT's forces, with a negative curvature along its mode. DFT relaxations from its two sides gave the structures before and after it. Those could stop at 0.05 eV/Å, so either may be a shelf and no true minimum.", "top_above_the_reactants_eV": {"covered": {"rev-vdW-DF2": 1.18, "r²SCAN+rVV10": 1.15, "optB88-vdW": 1.31, "RPBE": 2.27, "range": "1.12 eV, 76% of their mean size (0.16 eV without RPBE)"}, "clean": {"rev-vdW-DF2": 0.08, "r²SCAN+rVV10": 0.13, "optB88-vdW": 0.09, "RPBE": 0.12}}, "top_above_the_free_molecule_eV": {"covered": {"rev-vdW-DF2": 0.57, "r²SCAN+rVV10": 0.46, "optB88-vdW": 0.57, "RPBE": 2.35, "range": "1.89 eV, 191% of their mean size (0.11 eV without RPBE)", "signs": "agree"}, "clean": {"rev-vdW-DF2": -1.72, "r²SCAN+rVV10": -1.72, "optB88-vdW": -1.75, "RPBE": -0.78}}, "rise_of_the_top_from_the_clean_face_eV": {"rev-vdW-DF2": 2.29, "r²SCAN+rVV10": 2.18, "optB88-vdW": 2.31, "RPBE": 3.13, "range": "0.95 eV, 38% of their mean size (0.13 eV without RPBE)", "signs": "agree"}, "entrance": {"about": "A rough estimate of what it costs to get through the layer. PET-MAD pressed the molecule through the layer onto the slab and lifted it off in several ways, and DFT relaxed only the highest point of the lowest one or two, with the height of its centre held and springs that keep its bonds from stretching far, which can raise it. A point whose layer then moved by over 0.8 Å is passed over, so the easiest way in may be lower. It lay 2.6 Å from the slab. That is no saddle, it includes any rearranging of the layer, and the factor has no entropy.", "above_the_free_molecule_eV": {"rev-vdW-DF2": 0.67, "r²SCAN+rVV10": 0.6, "optB88-vdW": 0.64, "RPBE": 2.3, "range": "1.70 eV, 162% of their mean size (0.07 eV without RPBE)", "signs": "agree"}, "°C": [200, 300, 400], "log10_Boltzmann_factor": {"rev-vdW-DF2": [-7.1, -5.9, -5.0], "r²SCAN+rVV10": [-6.4, -5.3, -4.5], "optB88-vdW": [-6.8, -5.6, -4.8], "RPBE": [-24.5, -20.2, -17.2], "range": [18.1, 14.9, 12.7], "range_without_RPBE": [0.7, 0.6, 0.5]}}, "rates": {"about": "By transition-state theory, at kT/h over the highest in free energy of the top and the two sides, with no tunnelling, diffusion or count of equivalent paths. Where two fragments meet, a constant is per site, and is to be multiplied by both coverages. The adsorbate's atoms vibrate harmonically on a rigid slab, with imaginary modes and those under 50 cm⁻¹ raised to that, which understates the entropy of what is loosely bound. They leave out the layer's own vibrations and the entropy of its arrangements. The products apart have no energy here, so no rise to them is counted.", "°C": [200, 300, 400], "forward": {"rev-vdW-DF2_zero_point_change_to_the_top_eV": -0.01, "rev-vdW-DF2_prefactor_over_the_top_at_300_°C_per_s": "4.4e+11", "log10_rate_constant_per_s": {"rev-vdW-DF2": [-0.9, 1.3, 2.9], "r²SCAN+rVV10": [-0.5, 1.7, 3.1], "optB88-vdW": [-2.3, 0.2, 1.9], "RPBE": [-12.5, -8.3, -5.3], "range": [12.0, 10.0, 8.4], "range_without_RPBE": [1.8, 1.5, 1.2]}}, "from_the_gas": {"about": "Of an ideal gas that is trapped at every collision, and then either leaves or takes this step, on 15 sites a nm². It assumes a free way to where the path begins, which may be a ready hole in the layer, so the real chance may be orders of magnitude lower, as by the entrance's factor.", "collisions_per_site_and_s_at_10_Pa": [7000.0, 6400.0, 5900.0], "log10_chance_per_collision_if_the_way_in_is_free": {"rev-vdW-DF2": [-11.1, -9.9, -9.0], "r²SCAN+rVV10": [-9.9, -8.9, -8.1], "optB88-vdW": [-11.1, -9.9, -9.0], "RPBE": [-30.0, -25.5, -22.3], "range": [20.1, 16.6, 14.2], "range_without_RPBE": [1.2, 1.0, 0.9]}}}, "in_rev-vdW-DF2": {"apart": {"AlCl3*": "it lies clear of the slab; Al to a spectator's Br"}, "along_the_path": {"before": {"eV_against_the_top_on_the_structures_mesh": -0.02, "parting_Al1–Cl2_Å": 2.41, "bonded": "Al to 1 Al; Cl to 1 Al and 1 Sc"}, "top": {"eV_against_the_top_on_the_structures_mesh": 0.0, "parting_Al1–Cl2_Å": 2.79, "bonded": "Al to 1 Al; Cl to 1 Al and 1 Sc; Al to a spectator's Br"}, "after": {"eV_against_the_top_on_the_structures_mesh": -0.01, "parting_Al1–Cl2_Å": 3.17, "bonded": "Al to 1 Al; Cl to 1 Al and 1 Sc; Al to a spectator's Br"}}, "at_the_top": {"bonds_to_the_slab_Å": {"Al1–Al(s)": [2.67], "Cl2–Al(s)": [2.3], "Cl2–Sc(s)": [2.74]}, "own_bonds_Å": {"Al1–Cl2": 2.79, "Al1–Cl3": 2.13, "Al1–Cl4": 2.14}, "bader_charge_e": -0.62, "bader_charges_e": {"Al1": 1.79, "Cl2": -0.82, "Cl3": -0.79, "Cl4": -0.79}, "work_function_eV": {"the_layer_alone": 4.85, "with_it": 5.35}, "wavenumbers_cm-1": "36 65 77 88 102 109 152 187 195 243 433 500", "to_the_nearest_spectators_Å": ["Al1–Br(l) 2.66", "Cl2–Br(l) 3.19", "Cl2–Br(l) 3.22"], "structure_Å": "Al1 0.00 0.00 2.43; Cl2 -2.73 0.28 1.94; Cl3 -0.14 -1.58 3.85; Cl4 -0.07 1.89 3.43; Al(s) 0.36 -0.57 -0.15; Sc(s) -3.81 1.94 0.04; Al(s) -2.37 -0.54 -0.18; Br(l) 2.63 0.26 2.16; Br(l) -2.78 -2.91 1.95; Br(l) -2.70 3.50 1.94"}}, "notes": ["AlCl3* is bound differently on the clean face (Al to 2 Al and 1 Sc; Cl to 1 Al and 1 Sc; Cl to 1 Sc), so the two faces' values are of unlike states."], "doubts": ["Some of these results are doubtful; see the notes after them."], "notes_on_the_results": {"doubts": ["On a rigid slab the saddle has no imaginary mode, so its lowest one is left out of the rates."]}, "run_times": ["a search for a fragment's layers with the learned potential PET-MAD (80 atoms): 1,519 s on 16 vCPUs (AMD EPYC).", "anneals by molecular dynamics, and relaxations with a learned potential, and not DFT (73 atoms): 122 s on one shared H100.", "relaxations with a learned potential, and not DFT (73 atoms): 1 s on one shared H100.", "rev-vdW-DF2 relaxation of a slab in our DFT code, 4 runs (73 atoms): 44 to 77 s each on 16 vCPUs (AMD EPYC).", "rev-vdW-DF2 single point on a slab in our DFT code, with a search for lower electronic states, 4 runs (73 to 77 atoms): 17 to 241 s each on 16 vCPUs (AMD EPYC, Intel Xeon).", "a search for a fragment's poses with the learned potential PET-MAD (68 atoms): 628 s on 16 vCPUs (AMD EPYC).", "a search for a step's saddles with the learned potential PET-MAD, 2 runs (68 to 77 atoms): 484 to 3,271 s each on 16 vCPUs (AMD EPYC, Intel Xeon).", "a search for a fragment's poses among spectators with the learned potential PET-MAD (77 atoms): 1,069 s on 16 vCPUs (Intel Xeon).", "rev-vdW-DF2 search for a saddle and its ends in our DFT code, with the learned potential PET-MAD choosing the steps (77 atoms): 326 s on 16 vCPUs (Intel Xeon).", "r²SCAN+rVV10 single point on a slab in our DFT code, with a search for lower electronic states, 2 runs (73 to 77 atoms): 69 to 118 s each on 16 vCPUs (AMD EPYC).", "optB88-vdW single point on a slab in our DFT code, with a search for lower electronic states, 2 runs (73 to 77 atoms): 30 to 32 s each on 16 vCPUs (AMD EPYC).", "RPBE single point on a slab in our DFT code, with a search for lower electronic states, 2 runs (73 to 77 atoms): 20 to 80 s each on 16 vCPUs (AMD EPYC, Intel Xeon).", "rev-vdW-DF2 force constants of an adsorbate by finite differences in our DFT code (77 atoms): 502 s on 16 vCPUs (Intel Xeon)."]}